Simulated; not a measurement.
{"material": "amorphous Hf₀.₈Mg₀.₂O₁.₃₁N₀.₃₃ on GaN", "family": "amorphous insulators on GaN and silicon carbide", "design": {"channel": "GaN", "host": "Hf", "guest": "Mg", "share": 0.2, "nitrogen": 0.2}, "what": "one periodic stack of amorphous Hf₀.₈Mg₀.₂O₁.₃₁N₀.₃₃ and GaN(0001), with two interfaces", "formula": "Ga120Hf35Mg9H18N136O64", "method": "Quenched from the melt with the learned potential PET-MAD, and partly relaxed in r²SCAN with the channel's inner planes held. The barriers use this stack's line-up, HSE06 edges for the channel, and dielectric-dependent PBE0 edges for the vibrating glass. The channel is two mirrored halves, whose backs are capped with hydrogen and face each other across a gap.", "check_against_measurements": {"summary": "Barriers for holes were compared with 18 photoemission values from three groups, mostly of simple oxides on GaN. A change of insulator within one group's values was 0.63 eV off, against 1.03 eV for predicting no change, but among the metal oxides alone it was hardly better than predicting no change. Barriers for electrons failed the same check (1.6 eV off, no better than no change), and oxynitrides, the interface's own dipole and the other properties are unchecked.", "properties": {"barrier for holes": {"bar": "missed, with an error in a change of 0.63 eV, where 0.5 was allowed and predicting no change gives 1.03", "least_change_taken_as_resolved": "0.65 eV"}}, "failed": {"barrier for electrons": "an error in a change of 1.63 eV, against a bar of 0.50 and 1.60 for predicting no change"}}, "known_limit": "Against 12 measured cases on GaN and SiC, ten of this method's conduction edges were within about 0.8 eV, as often high as low. MgO's was about 3 eV too low, and that of an oxide of Al and Ti 1.5 eV too high. So a change in the barrier for electrons between insulators was no better than predicting none.", "caveats": ["By our own rule, a cell is partly crystallised if its cations' strongest Bragg peak is over half a perfect crystal's. Glassy ones have 0.15 to 0.4 of it, and some lie between.", "The hybrid's gaps of these glasses can miss those of real films by about 2 eV either way. Silica's is 9.9 eV against a measured 8.9 (Afanas'ev and Stesmans, 2000), and MgO's barriers on GaN are 2.3 eV for holes and 0.1 for electrons, against a measured 1.2 and 2.8 (Supardan and colleagues, 2019)."], "against_photoemission": "This very pair wasn't compared. In the check's HfO₂ on GaN, the barrier for holes is 0.31 eV above the median of 2 series of measurements (whose values span 1.3 eV). Nitrogen moves the valence edge, and this design may miss by another amount.", "quench_ps": 13.8, "partly_crystallised": false, "strongest_bragg_peak_of_the_cations": 0.237, "barriers_ev": {"electrons": 0.931, "holes": 0.74}, "r2scan_gap_at_one_k_point_ev": 2.293, "largest_force_left_ev_angstrom": 0.06, "structure_from_learned_potential": {"lattice_angstrom": [[9.567, 5.524, 0.0], [-9.567, 5.524, 0.0], [0.0, 0.0, 46.537]], "sites_fractional": [["Ga", 0.0056, 0.5025, 0.6031], ["Ga", 0.1733, 0.8369, 0.6042], ["Ga", 0.0065, 0.0046, 0.6024], ["Ga", 0.1715, 0.337, 0.6014], ["Ga", 0.3411, 0.6726, 0.6022], ["Ga", 0.3372, 0.1672, 0.6006], ["Ga", 0.5058, 0.5062, 0.6019], ["Ga", 0.6738, 0.8372, 0.6039], ["Ga", 0.5064, 0.0059, 0.6019], ["Ga", 0.6738, 0.3381, 0.6039], ["Ga", 0.8387, 0.671, 0.6023], ["Ga", 0.8373, 0.1719, 0.6051], ["N", 0.1716, 0.6691, 0.5895], ["N", 0.3368, 0.0006, 0.5883], ["N", 0.1706, 0.1697, 0.5886], ["N", 0.3369, 0.5044, 0.5886], ["N", 0.5076, 0.8376, 0.5891], ["N", 0.506, 0.3366, 0.589], ["N", 0.6737, 0.6712, 0.5884], ["N", 0.8394, 0.0069, 0.5903], ["N", 0.674, 0.1722, 0.5895], ["N", 0.8398, 0.5045, 0.5896], ["N", 0.0068, 0.8383, 0.5893], ["N", 0.0018, 0.3354, 0.5893], ["Ga", 0.1671, 0.6669, 0.5474], ["Ga", 0.3334, 0.9994, 0.5468], ["Ga", 0.1667, 0.1667, 0.5466], ["Ga", 0.3338, 0.5008, 0.5468], ["Ga", 0.5013, 0.8338, 0.5472], ["Ga", 0.5014, 0.3341, 0.5471], ["Ga", 0.6677, 0.6675, 0.5469], ["Ga", 0.8338, 0.0012, 0.5478], ["Ga", 0.6682, 0.1677, 0.5475], ["Ga", 0.834, 0.5005, 0.5474], ["Ga", 0.0012, 0.8339, 0.5473], ["Ga", 0.9993, 0.3332, 0.5473], ["N", 0.0, 0.5, 0.5333], ["N", 0.1667, 0.8333, 0.5333], ["N", 0.0, 0.0, 0.5333], ["N", 0.1667, 0.3333, 0.5333], ["N", 0.3333, 0.6667, 0.5333], ["N", 0.3333, 0.1667, 0.5333], ["N", 0.5, 0.5, 0.5333], ["N", 0.6667, 0.8333, 0.5333], ["N", 0.5, 0.0, 0.5333], ["N", 0.6667, 0.3333, 0.5333], ["N", 0.8333, 0.6667, 0.5333], ["N", 0.8333, 0.1667, 0.5333], ["Ga", 0.0, 0.5, 0.4913], ["Ga", 0.1667, 0.8333, 0.4913], ["Ga", 0.0, 0.0, 0.4913], ["Ga", 0.1667, 0.3333, 0.4913], ["Ga", 0.3333, 0.6667, 0.4913], ["Ga", 0.3333, 0.1667, 0.4913], ["Ga", 0.5, 0.5, 0.4913], ["Ga", 0.6667, 0.8333, 0.4913], ["Ga", 0.5, 0.0, 0.4913], ["Ga", 0.6667, 0.3333, 0.4913], ["Ga", 0.8333, 0.6667, 0.4913], ["Ga", 0.8333, 0.1667, 0.4913], ["N", 0.1667, 0.6667, 0.4775], ["N", 0.3333, 1.0, 0.4775], ["N", 0.1667, 0.1667, 0.4775], ["N", 0.3333, 0.5, 0.4775], ["N", 0.5, 0.8333, 0.4775], ["N", 0.5, 0.3333, 0.4775], ["N", 0.6667, 0.6667, 0.4775], ["N", 0.8333, 1.0, 0.4775], ["N", 0.6667, 0.1667, 0.4775], ["N", 0.8333, 0.5, 0.4775], ["N", 0.0, 0.8333, 0.4775], ["N", 1.0, 0.3333, 0.4775], ["Ga", 0.1667, 0.6667, 0.4355], ["Ga", 0.3333, 1.0, 0.4355], ["Ga", 0.1667, 0.1667, 0.4355], ["Ga", 0.3333, 0.5, 0.4355], ["Ga", 0.5, 0.8333, 0.4355], ["Ga", 0.5, 0.3333, 0.4355], ["Ga", 0.6667, 0.6667, 0.4355], ["Ga", 0.8333, 1.0, 0.4355], ["Ga", 0.6667, 0.1667, 0.4355], ["Ga", 0.8333, 0.5, 0.4355], ["Ga", 0.0, 0.8333, 0.4355], ["Ga", 1.0, 0.3333, 0.4355], ["N", 0.0, 0.5, 0.4217], ["N", 0.1667, 0.8333, 0.4217], ["N", 0.0, 0.0, 0.4217], ["N", 0.1667, 0.3333, 0.4217], ["N", 0.3333, 0.6667, 0.4217], ["N", 0.3333, 0.1667, 0.4217], ["N", 0.5, 0.5, 0.4217], ["N", 0.6667, 0.8333, 0.4217], ["N", 0.5, 0.0, 0.4217], ["N", 0.6667, 0.3333, 0.4217], ["N", 0.8333, 0.6667, 0.4217], ["N", 0.8333, 0.1667, 0.4217], ["Ga", 0.0, 0.5, 0.3797], ["Ga", 0.1667, 0.8333, 0.3797], ["Ga", 0.0, 0.0, 0.3797], ["Ga", 0.1667, 0.3333, 0.3797], ["Ga", 0.3333, 0.6667, 0.3797], ["Ga", 0.3333, 0.1667, 0.3797], ["Ga", 0.5, 0.5, 0.3797], ["Ga", 0.6667, 0.8333, 0.3797], ["Ga", 0.5, 0.0, 0.3797], ["Ga", 0.6667, 0.3333, 0.3797], ["Ga", 0.8333, 0.6667, 0.3797], ["Ga", 0.8333, 0.1667, 0.3797], ["N", 0.1667, 0.6667, 0.3659], ["N", 0.3333, 1.0, 0.3659], ["N", 0.1667, 0.1667, 0.3659], ["N", 0.3333, 0.5, 0.3659], ["N", 0.5, 0.8333, 0.3659], ["N", 0.5, 0.3333, 0.3659], ["N", 0.6667, 0.6667, 0.3659], ["N", 0.8333, 1.0, 0.3659], ["N", 0.6667, 0.1667, 0.3659], ["N", 0.8333, 0.5, 0.3659], ["N", 0.0, 0.8333, 0.3659], ["N", 1.0, 0.3333, 0.3659], ["H", 0.3333, 1.0, 0.344], ["H", 0.1667, 0.1667, 0.344], ["H", 0.3333, 0.5, 0.344], ["H", 0.5, 0.8333, 0.344], ["H", 0.6667, 0.6667, 0.344], ["H", 0.6667, 0.1667, 0.344], ["H", 0.8333, 0.5, 0.344], ["H", 0.0, 0.8333, 0.344], ["H", 1.0, 0.3333, 0.344], ["Ga", 0.9979, 0.5, 0.001], ["Ga", 0.1536, 0.8271, 0.0017], ["Ga", 0.9939, 0.9974, 0.998], ["Ga", 0.1634, 0.3336, 0.9996], ["Ga", 0.3289, 0.671, 0.0012], ["Ga", 0.3279, 0.1639, 0.0033], ["Ga", 0.4935, 0.4963, 0.0015], ["Ga", 0.6575, 0.8301, 0.9975], ["Ga", 0.4892, 0.0014, 0.9978], ["Ga", 0.6624, 0.3343, 0.0015], ["Ga", 0.8225, 0.6659, 0.9981], ["Ga", 0.8275, 0.1653, 0.9996], ["N", 0.1599, 0.6648, 0.0152], ["N", 0.3232, 0.9939, 0.0143], ["N", 0.1598, 0.165, 0.0141], ["N", 0.329, 0.5024, 0.0139], ["N", 0.4959, 0.8377, 0.0132], ["N", 0.4961, 0.3309, 0.0152], ["N", 0.6604, 0.6671, 0.0138], ["N", 0.827, 0.9978, 0.0121], ["N", 0.6601, 0.1651, 0.0133], ["N", 0.8301, 0.5028, 0.0128], ["N", 0.9887, 0.8298, 0.0138], ["N", 0.994, 0.3304, 0.0137], ["Ga", 0.1661, 0.6664, 0.0565], ["Ga", 0.3328, 0.9987, 0.0561], ["Ga", 0.1648, 0.1662, 0.0558], ["Ga", 0.3327, 0.5003, 0.0558], ["Ga", 0.5003, 0.8344, 0.0552], ["Ga", 0.4999, 0.3334, 0.0567], ["Ga", 0.6668, 0.6677, 0.0554], ["Ga", 0.8326, 0.9993, 0.0548], ["Ga", 0.6658, 0.1658, 0.0555], ["Ga", 0.8334, 0.5014, 0.0554], ["Ga", 0.998, 0.8329, 0.0555], ["Ga", 0.9992, 0.3325, 0.0557], ["N", 0.0, 0.5, 0.0696], ["N", 0.1667, 0.8333, 0.0696], ["N", 0.0, 0.0, 0.0696], ["N", 0.1667, 0.3333, 0.0696], ["N", 0.3333, 0.6667, 0.0696], ["N", 0.3333, 0.1667, 0.0696], ["N", 0.5, 0.5, 0.0696], ["N", 0.6667, 0.8333, 0.0696], ["N", 0.5, 0.0, 0.0696], ["N", 0.6667, 0.3333, 0.0696], ["N", 0.8333, 0.6667, 0.0696], ["N", 0.8333, 0.1667, 0.0696], ["Ga", 0.0, 0.5, 0.1116], ["Ga", 0.1667, 0.8333, 0.1116], ["Ga", 0.0, 0.0, 0.1116], ["Ga", 0.1667, 0.3333, 0.1116], ["Ga", 0.3333, 0.6667, 0.1116], ["Ga", 0.3333, 0.1667, 0.1116], ["Ga", 0.5, 0.5, 0.1116], ["Ga", 0.6667, 0.8333, 0.1116], ["Ga", 0.5, 0.0, 0.1116], ["Ga", 0.6667, 0.3333, 0.1116], ["Ga", 0.8333, 0.6667, 0.1116], ["Ga", 0.8333, 0.1667, 0.1116], ["N", 0.1667, 0.6667, 0.1254], ["N", 0.3333, 1.0, 0.1254], ["N", 0.1667, 0.1667, 0.1254], ["N", 0.3333, 0.5, 0.1254], ["N", 0.5, 0.8333, 0.1254], ["N", 0.5, 0.3333, 0.1254], ["N", 0.6667, 0.6667, 0.1254], ["N", 0.8333, 1.0, 0.1254], ["N", 0.6667, 0.1667, 0.1254], ["N", 0.8333, 0.5, 0.1254], ["N", 0.0, 0.8333, 0.1254], ["N", 1.0, 0.3333, 0.1254], ["Ga", 0.1667, 0.6667, 0.1674], ["Ga", 0.3333, 1.0, 0.1674], ["Ga", 0.1667, 0.1667, 0.1674], ["Ga", 0.3333, 0.5, 0.1674], ["Ga", 0.5, 0.8333, 0.1674], ["Ga", 0.5, 0.3333, 0.1674], ["Ga", 0.6667, 0.6667, 0.1674], ["Ga", 0.8333, 1.0, 0.1674], ["Ga", 0.6667, 0.1667, 0.1674], ["Ga", 0.8333, 0.5, 0.1674], ["Ga", 0.0, 0.8333, 0.1674], ["Ga", 1.0, 0.3333, 0.1674], ["N", 0.0, 0.5, 0.1812], ["N", 0.1667, 0.8333, 0.1812], ["N", 0.0, 0.0, 0.1812], ["N", 0.1667, 0.3333, 0.1812], ["N", 0.3333, 0.6667, 0.1812], ["N", 0.3333, 0.1667, 0.1812], ["N", 0.5, 0.5, 0.1812], ["N", 0.6667, 0.8333, 0.1812], ["N", 0.5, 0.0, 0.1812], ["N", 0.6667, 0.3333, 0.1812], ["N", 0.8333, 0.6667, 0.1812], ["N", 0.8333, 0.1667, 0.1812], ["Ga", 0.0, 0.5, 0.2232], ["Ga", 0.1667, 0.8333, 0.2232], ["Ga", 0.0, 0.0, 0.2232], ["Ga", 0.1667, 0.3333, 0.2232], ["Ga", 0.3333, 0.6667, 0.2232], ["Ga", 0.3333, 0.1667, 0.2232], ["Ga", 0.5, 0.5, 0.2232], ["Ga", 0.6667, 0.8333, 0.2232], ["Ga", 0.5, 0.0, 0.2232], ["Ga", 0.6667, 0.3333, 0.2232], ["Ga", 0.8333, 0.6667, 0.2232], ["Ga", 0.8333, 0.1667, 0.2232], ["N", 0.1667, 0.6667, 0.237], ["N", 0.3333, 1.0, 0.237], ["N", 0.1667, 0.1667, 0.237], ["N", 0.3333, 0.5, 0.237], ["N", 0.5, 0.8333, 0.237], ["N", 0.5, 0.3333, 0.237], ["N", 0.6667, 0.6667, 0.237], ["N", 0.8333, 1.0, 0.237], ["N", 0.6667, 0.1667, 0.237], ["N", 0.8333, 0.5, 0.237], ["N", 0.0, 0.8333, 0.237], ["N", 1.0, 0.3333, 0.237], ["H", 0.3333, 1.0, 0.2589], ["H", 0.1667, 0.1667, 0.2589], ["H", 0.3333, 0.5, 0.2589], ["H", 0.5, 0.8333, 0.2589], ["H", 0.6667, 0.6667, 0.2589], ["H", 0.6667, 0.1667, 0.2589], ["H", 0.8333, 0.5, 0.2589], ["H", 0.0, 0.8333, 0.2589], ["H", 1.0, 0.3333, 0.2589], ["Hf", 0.6063, 0.6384, 0.9368], ["Hf", 0.5623, 0.0421, 0.8744], ["O", 0.3431, 0.5194, 0.6894], ["O", 0.0121, 0.5047, 0.6442], ["O", 0.8532, 0.7462, 0.8973], ["N", 0.3526, 0.1262, 0.8037], ["N", 0.5041, 0.8351, 0.6946], ["Mg", 0.8106, 0.1905, 0.7671], ["O", 0.9601, 0.487, 0.8199], ["O", 0.1814, 0.6707, 0.697], ["Hf", 0.2389, 0.3996, 0.8345], ["Hf", 0.5006, 0.229, 0.9355], ["O", 0.1636, 0.2387, 0.8011], ["O", 0.3435, 0.2357, 0.9108], ["O", 0.6909, 0.3999, 0.8496], ["N", 0.8794, 0.4993, 0.6985], ["O", 0.5933, 0.4503, 0.9094], ["O", 0.8666, 0.4888, 0.906], ["N", 0.677, 0.3447, 0.645], ["Hf", 0.1693, 0.8588, 0.725], ["O", 0.8746, 0.6947, 0.6427], ["Hf", 0.0589, 0.6529, 0.7949], ["O", 0.0437, 0.2517, 0.8513], ["O", 0.6056, 0.1631, 0.8167], ["O", 0.7767, 0.1879, 0.8651], ["O", 0.6167, 0.1512, 0.7591], ["Hf", 0.9877, 0.8284, 0.9358], ["O", 0.4703, 0.3374, 0.6998], ["O", 0.8717, 0.1874, 0.8062], ["Hf", 0.2924, 0.8439, 0.9358], ["Hf", 0.8395, 0.3523, 0.937], ["O", 0.6423, 0.1857, 0.7033], ["N", 0.5012, 0.5071, 0.642], ["O", 0.6875, 0.4538, 0.7429], ["O", 0.2368, 0.677, 0.908], ["O", 0.8099, 0.6793, 0.9571], ["Hf", 0.2394, 0.1458, 0.771], ["O", 0.7668, 0.0022, 0.9005], ["N", 0.4729, 0.0099, 0.9566], ["O", 0.2944, 0.5112, 0.87], ["Hf", 0.1936, 0.5083, 0.9374], ["O", 0.8193, 0.7796, 0.7481], ["O", 0.5078, 0.0082, 0.641], ["O", 0.03, 0.3508, 0.6928], ["O", 0.0705, 0.6698, 0.7501], ["Hf", 0.4454, 0.0179, 0.7843], ["N", 0.6901, 0.8242, 0.6438], ["O", 0.3382, 0.1689, 0.9633], ["Hf", 0.023, 0.187, 0.6681], ["O", 0.1817, 0.9223, 0.9135], ["O", 0.771, 0.0297, 0.7421], ["O", 0.8982, 0.0067, 0.6947], ["Hf", 0.8485, 0.8409, 0.6663], ["O", 0.3896, 0.5564, 0.9219], ["O", 0.3091, 0.9697, 0.6944], ["Mg", 0.3489, 0.6718, 0.7156], ["N", 0.1758, 0.3395, 0.9592], ["Mg", 0.4098, 0.4265, 0.8913], ["Hf", 0.7941, 0.3122, 0.6722], ["Hf", 0.4833, 0.2448, 0.8367], ["O", 0.1528, 0.3333, 0.6408], ["O", 0.0021, 0.4827, 0.9607], ["Hf", 0.8025, 0.6284, 0.7197], ["O", 0.0035, 0.3495, 0.9138], ["O", 0.9301, 0.9873, 0.7837], ["O", 0.8031, 0.1655, 0.9583], ["Hf", 0.8069, 0.2969, 0.8297], ["O", 0.6374, 0.1839, 0.9131], ["N", 0.4421, 0.8491, 0.7584], ["Hf", 0.2892, 0.3555, 0.7176], ["Mg", 0.1286, 0.3697, 0.7733], ["O", 0.6926, 0.6733, 0.692], ["O", 0.9125, 0.7023, 0.8006], ["O", 0.0756, 0.1255, 0.902], ["O", 0.5834, 0.6773, 0.7889], ["N", 0.9966, 0.7994, 0.6991], ["Hf", 0.0312, 0.4927, 0.7227], ["Hf", 0.399, 0.6533, 0.7768], ["O", 0.1057, 0.0262, 0.8455], ["Hf", 0.7551, 0.5379, 0.8844], ["Hf", 0.5843, 0.9809, 0.7262], ["Hf", 0.9426, 0.1857, 0.8898], ["O", 0.0167, 0.0137, 0.6442], ["N", 0.1823, 0.8339, 0.6449], ["Hf", 0.372, 0.8687, 0.6651], ["O", 0.3527, 0.6822, 0.6437], ["N", 0.2794, 0.5151, 0.7444], ["Hf", 0.6441, 0.9906, 0.9386], ["O", 0.9626, 0.3738, 0.757], ["N", 0.2463, 0.5361, 0.8051], ["Mg", 0.1887, 0.5037, 0.6615], ["O", 0.4794, 0.8994, 0.9083], ["O", 0.2946, 0.6823, 0.9621], ["N", 0.0138, 0.9944, 0.9576], ["O", 0.5044, 0.8597, 0.8557], ["Hf", 0.9816, 0.0799, 0.8231], ["O", 0.1076, 0.2058, 0.7444], ["O", 0.3879, 0.3092, 0.7504], ["Hf", 0.4973, 0.3393, 0.6575], ["Hf", 0.9374, 0.9954, 0.7371], ["Mg", 0.2154, 0.0739, 0.8841], ["Hf", 0.5248, 0.6706, 0.6663], ["Hf", 0.0176, 0.6714, 0.6658], ["O", 0.1211, 0.7948, 0.9616], ["Hf", 0.545, 0.2654, 0.7324], ["O", 0.1864, 0.1934, 0.6894], ["O", 0.8521, 0.1917, 0.6469], ["O", 0.3632, 0.0606, 0.7488], ["Mg", 0.1988, 0.0258, 0.6652], ["Mg", 0.2325, 0.9662, 0.8319], ["O", 0.1052, 0.9664, 0.7489], ["Hf", 0.7895, 0.7817, 0.7936], ["O", 0.3944, 0.3603, 0.8481], ["O", 0.6732, 0.3404, 0.9604], ["N", 0.6337, 0.8184, 0.9564], ["O", 0.588, 0.6822, 0.889], ["Hf", 0.1779, 0.1764, 0.9417], ["O", 0.5142, 0.4848, 0.9631], ["O", 0.3394, 0.17, 0.6405], ["N", 0.4048, 0.0827, 0.864], ["Hf", 0.4137, 0.7036, 0.8855], ["O", 0.2325, 0.8315, 0.8049], ["O", 0.8127, 0.8855, 0.8337], ["Mg", 0.7609, 0.8433, 0.8759]]}, "structure_after_r2scan": {"lattice_angstrom": [[9.567, 5.524, 0.0], [-9.567, 5.524, 0.0], [0.0, 0.0, 46.537]], "sites_fractional": [["Ga", 0.004, 0.4989, 0.6031], ["Ga", 0.1727, 0.8337, 0.6048], ["Ga", 0.006, 0.0021, 0.6022], ["Ga", 0.1713, 0.3356, 0.6015], ["Ga", 0.3401, 0.6698, 0.6025], ["Ga", 0.3368, 0.1647, 0.6007], ["Ga", 0.5055, 0.5034, 0.6023], ["Ga", 0.6724, 0.8343, 0.6042], ["Ga", 0.5053, 0.0028, 0.6025], ["Ga", 0.6733, 0.335, 0.6037], ["Ga", 0.8379, 0.6689, 0.6018], ["Ga", 0.8372, 0.1681, 0.6048], ["N", 0.1707, 0.6659, 0.5897], ["N", 0.3364, 0.9981, 0.5885], ["N", 0.1706, 0.1682, 0.5887], ["N", 0.3371, 0.5027, 0.5887], ["N", 0.5063, 0.8351, 0.5893], ["N", 0.5053, 0.334, 0.5889], ["N", 0.673, 0.6692, 0.5884], ["N", 0.8386, 0.0035, 0.5901], ["N", 0.6734, 0.1687, 0.5896], ["N", 0.8391, 0.5023, 0.5895], ["N", 0.0067, 0.8363, 0.5893], ["N", 0.0013, 0.3328, 0.5892], ["Ga", 0.1672, 0.6667, 0.5476], ["Ga", 0.3334, 0.9989, 0.547], ["Ga", 0.167, 0.1668, 0.5468], ["Ga", 0.3339, 0.5007, 0.547], ["Ga", 0.5011, 0.8335, 0.5474], ["Ga", 0.5012, 0.3338, 0.5471], ["Ga", 0.6676, 0.6673, 0.547], ["Ga", 0.8336, 0.0007, 0.5477], ["Ga", 0.6679, 0.1671, 0.5475], ["Ga", 0.834, 0.5002, 0.5473], ["Ga", 0.0014, 0.8339, 0.5473], ["Ga", 0.9993, 0.333, 0.5473], ["N", 0.0, 0.5, 0.5333], ["N", 0.1667, 0.8333, 0.5333], ["N", 0.0, 0.0, 0.5333], ["N", 0.1667, 0.3333, 0.5333], ["N", 0.3333, 0.6667, 0.5333], ["N", 0.3333, 0.1667, 0.5333], ["N", 0.5, 0.5, 0.5333], ["N", 0.6667, 0.8333, 0.5333], ["N", 0.5, 0.0, 0.5333], ["N", 0.6667, 0.3333, 0.5333], ["N", 0.8333, 0.6667, 0.5333], ["N", 0.8333, 0.1667, 0.5333], ["Ga", 0.0, 0.5, 0.4913], ["Ga", 0.1667, 0.8333, 0.4913], ["Ga", 0.0, 0.0, 0.4913], ["Ga", 0.1667, 0.3333, 0.4913], ["Ga", 0.3333, 0.6667, 0.4913], ["Ga", 0.3333, 0.1667, 0.4913], ["Ga", 0.5, 0.5, 0.4913], ["Ga", 0.6667, 0.8333, 0.4913], ["Ga", 0.5, 0.0, 0.4913], ["Ga", 0.6667, 0.3333, 0.4913], ["Ga", 0.8333, 0.6667, 0.4913], ["Ga", 0.8333, 0.1667, 0.4913], ["N", 0.1667, 0.6667, 0.4775], ["N", 0.3333, 1.0, 0.4775], ["N", 0.1667, 0.1667, 0.4775], ["N", 0.3333, 0.5, 0.4775], ["N", 0.5, 0.8333, 0.4775], ["N", 0.5, 0.3333, 0.4775], ["N", 0.6667, 0.6667, 0.4775], ["N", 0.8333, 1.0, 0.4775], ["N", 0.6667, 0.1667, 0.4775], ["N", 0.8333, 0.5, 0.4775], ["N", 0.0, 0.8333, 0.4775], ["N", 1.0, 0.3333, 0.4775], ["Ga", 0.1667, 0.6667, 0.4355], ["Ga", 0.3333, 1.0, 0.4355], ["Ga", 0.1667, 0.1667, 0.4355], ["Ga", 0.3333, 0.5, 0.4355], ["Ga", 0.5, 0.8333, 0.4355], ["Ga", 0.5, 0.3333, 0.4355], ["Ga", 0.6667, 0.6667, 0.4355], ["Ga", 0.8333, 1.0, 0.4355], ["Ga", 0.6667, 0.1667, 0.4355], ["Ga", 0.8333, 0.5, 0.4355], ["Ga", 0.0, 0.8333, 0.4355], ["Ga", 1.0, 0.3333, 0.4355], ["N", 0.0, 0.5, 0.4217], ["N", 0.1667, 0.8333, 0.4217], ["N", 0.0, 0.0, 0.4217], ["N", 0.1667, 0.3333, 0.4217], ["N", 0.3333, 0.6667, 0.4217], ["N", 0.3333, 0.1667, 0.4217], ["N", 0.5, 0.5, 0.4217], ["N", 0.6667, 0.8333, 0.4217], ["N", 0.5, 0.0, 0.4217], ["N", 0.6667, 0.3333, 0.4217], ["N", 0.8333, 0.6667, 0.4217], ["N", 0.8333, 0.1667, 0.4217], ["Ga", 0.0, 0.5, 0.3797], ["Ga", 0.1667, 0.8333, 0.3797], ["Ga", 0.0, 0.0, 0.3797], ["Ga", 0.1667, 0.3333, 0.3797], ["Ga", 0.3333, 0.6667, 0.3797], ["Ga", 0.3333, 0.1667, 0.3797], ["Ga", 0.5, 0.5, 0.3797], ["Ga", 0.6667, 0.8333, 0.3797], ["Ga", 0.5, 0.0, 0.3797], ["Ga", 0.6667, 0.3333, 0.3797], ["Ga", 0.8333, 0.6667, 0.3797], ["Ga", 0.8333, 0.1667, 0.3797], ["N", 0.1667, 0.6667, 0.3659], ["N", 0.3333, 1.0, 0.3659], ["N", 0.1667, 0.1667, 0.3659], ["N", 0.3333, 0.5, 0.3659], ["N", 0.5, 0.8333, 0.3659], ["N", 0.5, 0.3333, 0.3659], ["N", 0.6667, 0.6667, 0.3659], ["N", 0.8333, 1.0, 0.3659], ["N", 0.6667, 0.1667, 0.3659], ["N", 0.8333, 0.5, 0.3659], ["N", 0.0, 0.8333, 0.3659], ["N", 1.0, 0.3333, 0.3659], ["H", 0.3333, 1.0, 0.344], ["H", 0.1667, 0.1667, 0.344], ["H", 0.3333, 0.5, 0.344], ["H", 0.5, 0.8333, 0.344], ["H", 0.6667, 0.6667, 0.344], ["H", 0.6667, 0.1667, 0.344], ["H", 0.8333, 0.5, 0.344], ["H", 0.0, 0.8333, 0.344], ["H", 1.0, 0.3333, 0.344], ["Ga", 0.9988, 0.4994, 0.0007], ["Ga", 0.1556, 0.8265, 0.0016], ["Ga", 0.9968, 0.9983, 0.9974], ["Ga", 0.1645, 0.3335, 0.9997], ["Ga", 0.3299, 0.6696, 0.0012], ["Ga", 0.3295, 0.1638, 0.0043], ["Ga", 0.4954, 0.4974, 0.0012], ["Ga", 0.659, 0.8302, 0.9973], ["Ga", 0.4911, 0.9999, 0.998], ["Ga", 0.6633, 0.3343, 0.0012], ["Ga", 0.8244, 0.6671, 0.9977], ["Ga", 0.8286, 0.1647, 0.9995], ["N", 0.1612, 0.6641, 0.015], ["N", 0.3249, 0.9929, 0.0145], ["N", 0.1613, 0.1649, 0.0142], ["N", 0.3305, 0.5022, 0.014], ["N", 0.4969, 0.8366, 0.0132], ["N", 0.4983, 0.3323, 0.0152], ["N", 0.6627, 0.6677, 0.0137], ["N", 0.8293, 0.998, 0.0119], ["N", 0.6614, 0.1653, 0.0133], ["N", 0.8311, 0.5029, 0.0124], ["N", 0.9911, 0.8303, 0.0134], ["N", 0.9949, 0.3302, 0.0137], ["Ga", 0.1661, 0.6663, 0.0564], ["Ga", 0.3329, 0.9982, 0.0562], ["Ga", 0.1647, 0.1661, 0.0559], ["Ga", 0.333, 0.5004, 0.0558], ["Ga", 0.5004, 0.8343, 0.0552], ["Ga", 0.5005, 0.334, 0.0567], ["Ga", 0.667, 0.6678, 0.0553], ["Ga", 0.8329, 0.9993, 0.0546], ["Ga", 0.6658, 0.1658, 0.0554], ["Ga", 0.8334, 0.5015, 0.0553], ["Ga", 0.9982, 0.8331, 0.0553], ["Ga", 0.9993, 0.3325, 0.0556], ["N", 0.0, 0.5, 0.0696], ["N", 0.1667, 0.8333, 0.0696], ["N", 0.0, 0.0, 0.0696], ["N", 0.1667, 0.3333, 0.0696], ["N", 0.3333, 0.6667, 0.0696], ["N", 0.3333, 0.1667, 0.0696], ["N", 0.5, 0.5, 0.0696], ["N", 0.6667, 0.8333, 0.0696], ["N", 0.5, 0.0, 0.0696], ["N", 0.6667, 0.3333, 0.0696], ["N", 0.8333, 0.6667, 0.0696], ["N", 0.8333, 0.1667, 0.0696], ["Ga", 0.0, 0.5, 0.1116], ["Ga", 0.1667, 0.8333, 0.1116], ["Ga", 0.0, 0.0, 0.1116], ["Ga", 0.1667, 0.3333, 0.1116], ["Ga", 0.3333, 0.6667, 0.1116], ["Ga", 0.3333, 0.1667, 0.1116], ["Ga", 0.5, 0.5, 0.1116], ["Ga", 0.6667, 0.8333, 0.1116], ["Ga", 0.5, 0.0, 0.1116], ["Ga", 0.6667, 0.3333, 0.1116], ["Ga", 0.8333, 0.6667, 0.1116], ["Ga", 0.8333, 0.1667, 0.1116], ["N", 0.1667, 0.6667, 0.1254], ["N", 0.3333, 1.0, 0.1254], ["N", 0.1667, 0.1667, 0.1254], ["N", 0.3333, 0.5, 0.1254], ["N", 0.5, 0.8333, 0.1254], ["N", 0.5, 0.3333, 0.1254], ["N", 0.6667, 0.6667, 0.1254], ["N", 0.8333, 1.0, 0.1254], ["N", 0.6667, 0.1667, 0.1254], ["N", 0.8333, 0.5, 0.1254], ["N", 0.0, 0.8333, 0.1254], ["N", 1.0, 0.3333, 0.1254], ["Ga", 0.1667, 0.6667, 0.1674], ["Ga", 0.3333, 1.0, 0.1674], ["Ga", 0.1667, 0.1667, 0.1674], ["Ga", 0.3333, 0.5, 0.1674], ["Ga", 0.5, 0.8333, 0.1674], ["Ga", 0.5, 0.3333, 0.1674], ["Ga", 0.6667, 0.6667, 0.1674], ["Ga", 0.8333, 1.0, 0.1674], ["Ga", 0.6667, 0.1667, 0.1674], ["Ga", 0.8333, 0.5, 0.1674], ["Ga", 0.0, 0.8333, 0.1674], ["Ga", 1.0, 0.3333, 0.1674], ["N", 0.0, 0.5, 0.1812], ["N", 0.1667, 0.8333, 0.1812], ["N", 0.0, 0.0, 0.1812], ["N", 0.1667, 0.3333, 0.1812], ["N", 0.3333, 0.6667, 0.1812], ["N", 0.3333, 0.1667, 0.1812], ["N", 0.5, 0.5, 0.1812], ["N", 0.6667, 0.8333, 0.1812], ["N", 0.5, 0.0, 0.1812], ["N", 0.6667, 0.3333, 0.1812], ["N", 0.8333, 0.6667, 0.1812], ["N", 0.8333, 0.1667, 0.1812], ["Ga", 0.0, 0.5, 0.2232], ["Ga", 0.1667, 0.8333, 0.2232], ["Ga", 0.0, 0.0, 0.2232], ["Ga", 0.1667, 0.3333, 0.2232], ["Ga", 0.3333, 0.6667, 0.2232], ["Ga", 0.3333, 0.1667, 0.2232], ["Ga", 0.5, 0.5, 0.2232], ["Ga", 0.6667, 0.8333, 0.2232], ["Ga", 0.5, 0.0, 0.2232], ["Ga", 0.6667, 0.3333, 0.2232], ["Ga", 0.8333, 0.6667, 0.2232], ["Ga", 0.8333, 0.1667, 0.2232], ["N", 0.1667, 0.6667, 0.237], ["N", 0.3333, 1.0, 0.237], ["N", 0.1667, 0.1667, 0.237], ["N", 0.3333, 0.5, 0.237], ["N", 0.5, 0.8333, 0.237], ["N", 0.5, 0.3333, 0.237], ["N", 0.6667, 0.6667, 0.237], ["N", 0.8333, 1.0, 0.237], ["N", 0.6667, 0.1667, 0.237], ["N", 0.8333, 0.5, 0.237], ["N", 0.0, 0.8333, 0.237], ["N", 1.0, 0.3333, 0.237], ["H", 0.3333, 1.0, 0.2589], ["H", 0.1667, 0.1667, 0.2589], ["H", 0.3333, 0.5, 0.2589], ["H", 0.5, 0.8333, 0.2589], ["H", 0.6667, 0.6667, 0.2589], ["H", 0.6667, 0.1667, 0.2589], ["H", 0.8333, 0.5, 0.2589], ["H", 0.0, 0.8333, 0.2589], ["H", 1.0, 0.3333, 0.2589], ["Hf", 0.6116, 0.641, 0.9357], ["Hf", 0.5651, 0.0446, 0.8717], ["O", 0.3385, 0.5061, 0.6899], ["O", 0.0048, 0.495, 0.6442], ["O", 0.8724, 0.7525, 0.8953], ["N", 0.3539, 0.1115, 0.8038], ["N", 0.4961, 0.8227, 0.6967], ["Mg", 0.8115, 0.1859, 0.7673], ["O", 0.9696, 0.4781, 0.8218], ["O", 0.1775, 0.6516, 0.6968], ["Hf", 0.2413, 0.3998, 0.8329], ["Hf", 0.4999, 0.1991, 0.9373], ["O", 0.1764, 0.2384, 0.8001], ["O", 0.3661, 0.2368, 0.9122], ["O", 0.6957, 0.3947, 0.8481], ["N", 0.8685, 0.4887, 0.6984], ["O", 0.6083, 0.4897, 0.9034], ["O", 0.8655, 0.4878, 0.9065], ["N", 0.6759, 0.3365, 0.6446], ["Hf", 0.1725, 0.8438, 0.7259], ["O", 0.8714, 0.6913, 0.6421], ["Hf", 0.0953, 0.6356, 0.7967], ["O", 0.0523, 0.2567, 0.85], ["O", 0.6046, 0.144, 0.8205], ["O", 0.7876, 0.1883, 0.8657], ["O", 0.6057, 0.1382, 0.7598], ["Hf", 0.9953, 0.8294, 0.9355], ["O", 0.4966, 0.3508, 0.7005], ["O", 0.8702, 0.1745, 0.8061], ["Hf", 0.2958, 0.8383, 0.9353], ["Hf", 0.841, 0.35, 0.9367], ["O", 0.6537, 0.1836, 0.7036], ["N", 0.5028, 0.5008, 0.6423], ["O", 0.7057, 0.4592, 0.746], ["O", 0.2405, 0.6764, 0.9075], ["O", 0.8153, 0.6845, 0.9567], ["Hf", 0.2344, 0.1184, 0.7712], ["O", 0.7938, 0.0117, 0.9017], ["N", 0.4769, 0.0068, 0.9565], ["O", 0.3172, 0.5242, 0.8659], ["Hf", 0.1988, 0.5047, 0.9368], ["O", 0.8238, 0.7788, 0.7488], ["O", 0.504, 0.9976, 0.6416], ["O", 0.0201, 0.3419, 0.6921], ["O", 0.0957, 0.6587, 0.7513], ["Hf", 0.4383, 0.9863, 0.7882], ["N", 0.6851, 0.8193, 0.6442], ["O", 0.3436, 0.1681, 0.9649], ["Hf", 0.0289, 0.1857, 0.6682], ["O", 0.1919, 0.9263, 0.914], ["O", 0.7757, 0.0262, 0.7431], ["O", 0.9052, 0.0052, 0.6946], ["Hf", 0.8477, 0.8391, 0.666], ["O", 0.3859, 0.5453, 0.9195], ["O", 0.3069, 0.9603, 0.6951], ["Mg", 0.3502, 0.651, 0.7181], ["N", 0.1797, 0.3383, 0.9596], ["Mg", 0.4107, 0.418, 0.8902], ["Hf", 0.7958, 0.3034, 0.6711], ["Hf", 0.4841, 0.2401, 0.8358], ["O", 0.1541, 0.3329, 0.6408], ["O", 0.0013, 0.4798, 0.9608], ["Hf", 0.7998, 0.6302, 0.7194], ["O", 0.009, 0.3544, 0.9134], ["O", 0.965, 0.9849, 0.7839], ["O", 0.8031, 0.1625, 0.9585], ["Hf", 0.8113, 0.289, 0.8301], ["O", 0.6487, 0.1826, 0.9127], ["N", 0.4701, 0.8345, 0.7627], ["Hf", 0.3095, 0.3445, 0.7179], ["Mg", 0.1461, 0.3648, 0.7705], ["O", 0.6885, 0.6756, 0.6925], ["O", 0.9485, 0.7031, 0.8006], ["O", 0.105, 0.1512, 0.9015], ["O", 0.6095, 0.6584, 0.7937], ["N", 0.9865, 0.7817, 0.6988], ["Hf", 0.0188, 0.4834, 0.7216], ["Hf", 0.4305, 0.643, 0.7792], ["O", 0.1123, 0.0276, 0.8467], ["Hf", 0.7726, 0.5453, 0.8814], ["Hf", 0.5825, 0.9665, 0.729], ["Hf", 0.9589, 0.1941, 0.8893], ["O", 0.0148, 0.0091, 0.6438], ["N", 0.18, 0.8272, 0.6455], ["Hf", 0.3706, 0.8592, 0.6662], ["O", 0.3506, 0.6753, 0.644], ["N", 0.3317, 0.503, 0.747], ["Hf", 0.6555, 0.9894, 0.9364], ["O", 0.9723, 0.364, 0.7562], ["N", 0.2445, 0.5381, 0.8025], ["Mg", 0.1861, 0.5001, 0.6631], ["O", 0.4845, 0.9066, 0.907], ["O", 0.2978, 0.678, 0.9618], ["N", 0.0241, 0.9976, 0.9569], ["O", 0.4993, 0.8609, 0.8536], ["Hf", 0.9917, 0.0791, 0.8224], ["O", 0.1206, 0.2032, 0.7433], ["O", 0.3924, 0.2603, 0.7483], ["Hf", 0.4988, 0.3332, 0.6578], ["Hf", 0.9417, 0.995, 0.7369], ["Mg", 0.2303, 0.081, 0.8844], ["Hf", 0.5222, 0.6632, 0.6668], ["Hf", 0.0104, 0.6638, 0.6651], ["O", 0.1258, 0.7931, 0.9615], ["Hf", 0.5765, 0.2761, 0.7327], ["O", 0.1975, 0.1922, 0.6876], ["O", 0.854, 0.1827, 0.6461], ["O", 0.3263, 0.9811, 0.7544], ["Mg", 0.2013, 0.0201, 0.6657], ["Mg", 0.2319, 0.9568, 0.8336], ["O", 0.1055, 0.9622, 0.7432], ["Hf", 0.819, 0.7737, 0.7946], ["O", 0.3883, 0.3476, 0.8476], ["O", 0.67, 0.3343, 0.96], ["N", 0.6375, 0.8211, 0.9565], ["O", 0.6037, 0.7279, 0.8936], ["Hf", 0.1915, 0.1809, 0.9419], ["O", 0.516, 0.4934, 0.9628], ["O", 0.3422, 0.164, 0.6405], ["N", 0.4062, 0.0833, 0.8643], ["Hf", 0.4202, 0.7106, 0.8846], ["O", 0.2536, 0.8217, 0.8097], ["O", 0.8289, 0.8831, 0.8332], ["Mg", 0.7821, 0.8529, 0.8764]]}, "definitions": "The barrier for holes is the channel's valence edge less the insulator's, and that for electrons is the insulator's conduction edge less the channel's. By our own rule, the glass's valence edge passes over one filled level for every 20 anions, which in oxides usually puts it 0.2 to 0.7 eV under the highest, and with nitrogen can put it further. Its conduction edge passes over up to as many empty levels that are spread over fewer than ten atoms.", "run_times": ["r²SCAN and HSE06 on the channel's crystal (4 atoms): 11 s on 16 vCPUs (Intel Xeon).", "melt, quench and vibrations of the glass with PET-MAD, 6 runs (105 atoms): 2,338 to 2,415 s each on 4 vCPUs (AMD EPYC).", "r²SCAN relaxation of the glass in the DFT code, 6 runs (105 atoms): 287 to 803 s each on 16 vCPUs (Intel Xeon).", "levels of the glass in the DFT code, once with HSE06 and twice with dielectric-dependent PBE0, 6 runs (105 atoms): 894 to 1,557 s each on 16 vCPUs (Intel Xeon).", "melt and quench of the insulator on the channel with PET-MAD, 10 runs (292 atoms): 609 to 1,694 s each on 16 vCPUs (AMD EPYC, Intel Xeon).", "r²SCAN relaxation of the stack in the DFT code, 10 runs (382 atoms): 491 to 1,454 s each on 16 vCPUs (Intel Xeon)."]}